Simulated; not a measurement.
{"formula": "Mn5(HAsO4)2(AsO4)2·10H2O", "space_group": "P-1", "property": "effective masses", "method": {"name": "r²SCAN+U without spin–orbit coupling or phonons, as the bare bands' conductivity masses, averaged over each edge's carriers at 300 K", "program": "The DFT code and BoltzTraP2 26.3.1"}, "notes": ["A carrier's mass is the harmonic mean over directions.", "The distance to the next band is the least at one k-point, among the states within 0.1 eV of the edge.", "A density-of-states mass is that of one band with both spins which would hold as many carriers.", "The moments are held in their order, which a real crystal may have lost at 300 K. Another order, even of nearly the same energy, can halve or double a heavy mass.", "Values are capped at 50 mₑ. A heavier mass is only rough, and the interpolation's noise can make it far too light.", "These masses can depend strongly on the U, and with the same U two codes differed by a quarter in one of our tests. Real carriers in such a crystal may hop as small polarons, which are left out.", "Coordinates of k are in the reciprocal axes of the conventional cell.", "The remaining notes are on the crystal's structure and ground state.", "In our tests on oxides of divalent Mn or Ni, the gap in r²SCAN with a U was mostly too narrow, by up to 1.8 eV.", "r²SCAN+U can choose the wrong magnetic order, or give one to a crystal that really has none."], "caution": "Some of these results are doubtful; see the notes after them.", "structure": {"cell": {"a": 6.781, "b": 7.882, "c": 10.698, "alpha": 81.27, "beta": 81.46, "gamma": 84.21}, "sites": [["Mn", "1a", 0, 0, 0], ["Mn", "2i", 0.1086, 0.6373, 0.5687], ["Mn", "2i", 0.3999, 0.9171, 0.406], ["H", "2i", 0.1062, 0.339, 0.7679], ["H", "2i", 0.0979, 0.4659, 0.1309], ["H", "2i", 0.1272, 0.7614, 0.8522], ["H", "2i", 0.1902, 0.652, 0.979], ["H", "2i", 0.2078, 0.1897, 0.2954], ["H", "2i", 0.2621, 0.472, 0.7746], ["H", "2i", 0.2666, 0.2117, 0.0624], ["H", "2i", 0.3275, 0.4727, 0.1209], ["H", "2i", 0.3562, 0.0199, 0.0996], ["H", "2i", 0.3742, 0.1311, 0.8151], ["H", "2i", 0.4708, 0.727, 0.2156], ["As", "2i", 0.0792, 0.0388, 0.6663], ["As", "2i", 0.4016, 0.3763, 0.3627], ["O", "2i", 0.0227, 0.8291, 0.7013], ["O", "2i", 0.0948, 0.1195, 0.8019], ["O", "2i", 0.1036, 0.8475, 0.4105], ["O", "2i", 0.1248, 0.464, 0.7563], ["O", "2i", 0.167, 0.7695, 0.9351], ["O", "2i", 0.1801, 0.4428, 0.4403], ["O", "2i", 0.2221, 0.4496, 0.073], ["O", "2i", 0.271, 0.0934, 0.0443], ["O", "2i", 0.302, 0.0494, 0.572], ["O", "2i", 0.3555, 0.189, 0.3036], ["O", "2i", 0.4217, 0.6816, 0.5412], ["O", "2i", 0.4842, 0.8518, 0.2136], ["O", "2i", 0.4826, 0.5116, 0.2335]], "relaxed_in": "r²SCAN+U (U = 1.7 eV on Mn)", "starting_structure": "a measured one from the Crystallography Open Database"}, "values": {"electron_mass_mₑ": 0.52, "electron_masses_by_direction_mₑ": {"at 13° from the normal to the bc plane": 0.44, "at 10° from b": 0.51, "at 2° from the normal to the ab plane": 0.64}, "electron_density_of_states_mass_mₑ": 0.41, "effective_density_of_conduction_states_at_300_K_per_cm3": 6.6e+18, "conduction_bottom_at": "Γ", "distance_to_the_next_conduction_band_of_its_spin_eV": 1.41, "distance_to_the_conduction_bottom_of_the_other_spin_eV": 0.02, "hole_mass_mₑ": 3.1, "hole_masses_by_direction_mₑ": {"at 5° from a": 1.2, "at 10° from the normal to the ab plane": 7.5, "normal to the ac plane": "over 50"}, "hole_density_of_states_mass_mₑ": 3.6, "effective_density_of_valence_states_at_300_K_per_cm3": 1.7e+20, "valence_top_at": "zone-boundary point k = (0.5, 0.5, 0.5)", "distance_to_the_next_valence_band_of_its_spin_eV": 0.2, "distance_to_the_valence_top_of_the_other_spin_eV": 0.04}, "ground_state": {"method": "r²SCAN+U", "program": "dft", "energy_above_hull_meV_per_atom": 1, "magnetic_order": "ferrimagnetic", "kind_of_order_is_decided_in_this_method": false}, "notes_on_the_results": {"notes": ["Holes, whose edge lies at the zone-boundary point k = (0.5, 0.5, 0.5): 1.21 mₑ at 5° from a, 7.48 at 10° from the normal to the ab plane and 200 normal to the ac plane, with a harmonic mean of 3.11. Their density-of-states mass, that of one band with both spins which would hold as many carriers as all their valleys do, is 3.57 mₑ. At the edge's own wavevector, the next band of its spin lies 0.26 eV lower. Among the states within 0.1 eV of the edge, that vertical distance falls to about 0.20 eV. The other spin's edge lies about 0.04 eV lower.", "The remaining notes are on the crystal's structure and ground state.", "The magnetic order is undecided, since the lowest states are too close to rank with confidence.", "The gap depends on the order: in r²SCAN+U and on the same k-points, another state, with opposed spins and no net moment, has a gap that is 0.14 eV wider."], "on_the_method": {"known_error": "We have no test on magnets or on bands as narrow as its holes', whose masses depend strongly on the functional and the U, and whose real carriers often hop as small polarons."}}, "run_times": {"this_property": ["r²SCAN+U single point with band energies, 5 runs (57 atoms, 96 k-points, spin-polarised): from 2.8 min (bands at 50 k-points) to 9.2 min (bands at 304 k-points) on 16 vCPUs (AMD EPYC), summing to 35 min.", "BoltzTraP2, band interpolation and Boltzmann transport (57 atoms, 8 bands, 578 irreducible k-points): 7 s on 4 vCPUs (AMD EPYC).", "Together these used 9.5 vCPU-hours."]}}